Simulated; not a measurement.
{"formula": "Ca2ZnAs2", "space_group": "Cmc2_1", "property": "relaxed structure and formation energy", "method": {"name": "r²SCAN", "program": "our DFT code", "known_error": "On compounds other than oxides and halides in our tests, it missed measured formation enthalpies by 0.06 eV per atom and volumes by 1.6% on average. Its competing phases and elements may have used any of our builds. Put on one zero, their energies agreed within 0.13 meV per atom in nine of ten, but about one magnetic run in fifty ended in another state."}, "notes": ["A learned potential took the relaxation's first steps, and DFT finished it. No distortion of lower symmetry was looked for, except any that an order of spins or orbitals brings, so the crystal may be unstable against one.", "The hull is built from a list of measured and predicted phases of these elements, in the same method. Most of those were relaxed by a learned potential and then loosely by DFT, which in a few left the potential's cell as it was.", "A label such as Ca1 counts that element's sites, in the structure's order.", "The formation energy is relative to fcc Ca, hcp Zn and black As (not its usual form).", "The gap in r²SCAN is typically 20 to 30% too narrow, by our tests."], "structure": {"cell": {"a": 4.188, "b": 15.888, "c": 7.13}, "sites": [["Ca", "4a", 0, 0.0303, 0], ["Ca", "4a", 0, 0.2037, 0.3334], ["Zn", "4a", 0, 0.4063, 0.1542], ["As", "4a", 0, 0.1706, 0.7426], ["As", "4a", 0, 0.4361, 0.7914]], "relaxed_in": "r²SCAN", "before_relaxation": {"source": "a calculated one, made by putting other elements into a structure from the Materials Project or the Crystallography Open Database and relaxing it with the learned potential PET-OMat", "space_group": "Cmc2_1", "cell": {"a": 4.223, "b": 16.024, "c": 7.172}, "sites": [["Ca", "4a", 0, 0.0304, 0], ["Ca", "4a", 0, 0.2032, 0.3356], ["Zn", "4a", 0, 0.4061, 0.1561], ["As", "4a", 0, 0.1716, 0.7448], ["As", "4a", 0, 0.4357, 0.792]]}}, "values": {"formation_energy_eV_per_atom": -1.163, "energy_above_hull_meV_per_atom": 0, "cohesive_energy_eV_per_atom": 3.44, "band_gap_eV": 1.24, "gap_is_direct": false, "least_direct_gap_eV": 1.33, "density_g_per_cm3": 4.14, "volume_Å3_per_atom": 23.72, "magnetic_order": "none", "dimensions_of_bonding": 3, "is_polar": true, "nearest_neighbours_Å": {"Zn–As": 2.5, "Ca–As": 2.89}, "neighbours": {"Ca1": "5 As (1 at 2.89, 2 at 2.97 and 2 at 3.00 Å) and 2 Zn at 3.08 Å [1 more As at 3.63 Å]", "Ca2": "5 As (1 at 2.96, 2 at 2.97 and 2 at 3.07 Å) [CaAs₅ square pyramid]", "Zn": "4 As (2 at 2.50, 1 at 2.63 and 1 at 2.69 Å) and 2 Ca at 3.08 Å [ZnAs₄ tetrahedron, angles 101 to 113°]", "As1": "2 Zn at 2.50 Å (113° apart) and 4 Ca (1 at 2.89, 1 at 2.96 and 2 at 2.97 Å)", "As2": "2 Zn at 2.63 and 2.69 Å (122° apart) and 6 Ca (2 at 2.97, 2 at 3.00 and 2 at 3.07 Å)"}, "shortest_distances_of_other_pairs_Å": {"Ca–Ca": 3.64}, "lowest_mixture_of_other_formulas": [{"formula": "Ca4As3", "space_group": "Pbam", "share_of_atoms": 0.552, "formation_energy_eV_per_atom": -1.372, "structure_is_from": "the Materials Project"}, {"formula": "CaZn2As2", "space_group": "P-3m1", "share_of_atoms": 0.409, "formation_energy_eV_per_atom": -0.806, "structure_is_from": "the Materials Project"}, {"formula": "Ca4Zn51", "space_group": "R-3", "share_of_atoms": 0.039, "formation_energy_eV_per_atom": -0.196, "structure_is_from": "the Materials Project"}], "energy_above_that_mixture_meV_per_atom": -69}, "notes_on_the_results": {"notes": ["Through its 5 As, Ca1 shares edges with 6 Ca and 4 Zn, and corners with 11 Ca (Ca–As–Ca 112 to 143°) and 2 Zn. Through its 5 As, Ca2 shares edges with 4 Ca and 3 Zn, and corners with 11 Ca (Ca–As–Ca 95 to 143°) and 4 Zn. Through its 4 As, Zn shares edges with 7 Ca, and corners with 6 Ca and 4 Zn (Zn–As–Zn 113 to 122°).", "Only estimates put some other structures of this formula higher, so one may still be lower. They rest partly on a stored DFT result in ABINIT's r²SCAN, shifted by a fit to the scale of our DFT code's r²SCAN, and partly on a structure that a learned potential relaxed, and DFT didn't. The nearest are in space groups Ibam and P3m1, and are estimated to lie about 35 and 110 meV per atom higher.", "The relaxed crystal is itself among the listed phases, one built by analogy with a form of Ca₂CdAs₂.", "No moments survive from a start with parallel spins.", "The band gap is indirect, from Γ to the zone-boundary point k = (0, 1, 0). The least direct gap lies at Γ. Here k is in the reciprocal axes of the conventional cell."]}, "run_times": {"relaxation_and_ground_state": ["Our DFT code, r²SCAN single point, 2 runs (10 atoms): 14 s (162 k-points) and 19 s (48 k-points, spin-polarised) on 4 vCPUs (AMD EPYC).", "Our DFT code, r²SCAN relaxation (10 atoms, 48 k-points, 5 steps): 19 s on 4 vCPUs (AMD EPYC).", "Our DFT code, r²SCAN single point with band energies, 2 runs (10 atoms, 48 k-points): 13 s (bands at 8 k-points) and 28 s (bands at 67 k-points) on 4 vCPUs (AMD EPYC).", "Together these used 6.2 vCPU-minutes."]}}